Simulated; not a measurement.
{"formula": "K3Ta2AsS11", "space_group": "Cc", "property": "surface energy and band edges", "of": {"face": "(1 1 1)", "terminations": ["K, with S at 0.45 Å beneath it as cut", "K, with KS3 at 1.73 Å beneath it as cut"]}, "method": {"name": "r²SCAN on a slab", "program": "dft"}, "notes": ["The cut isn't flat, but goes round some atoms.", "The slab's two sides differ, so its energy and stress are their means, and any pair of numbers is in the order of the terminations.", "The slab is bare and stoichiometric. A learned potential (PET-OMat) chose its cut.", "The values leave out spin–orbit coupling.", "The remaining notes are on the crystal's structure and ground state.", "The gap in r²SCAN is typically 20 to 30% too narrow, by our tests."], "caution": "Some of these results are doubtful; see the notes after them.", "values": {"mean_surface_energy_J_per_m2": null, "ionisation_energy_eV": null, "electron_affinity_eV": null}, "structure": {"cell": {"a": 14.444, "b": 12.679, "c": 9.607, "beta": 99.81}, "sites": [["K", "4a", 0, 0.0661, 0], ["K", "4a", 0.1236, 0.413, 0.7592], ["K", "4a", 0.2455, 0.0709, 0.6598], ["Ta", "4a", 0.1998, 0.23, 0.2801], ["Ta", "4a", 0.3892, 0.2914, 0.098], ["As", "4a", 0.4626, 0.1496, 0.8344], ["S", "4a", 0.0368, 0.1667, 0.6865], ["S", "4a", 0.0974, 0.3024, 0.0721], ["S", "4a", 0.1176, 0.3488, 0.4263], ["S", "4a", 0.1327, 0.0803, 0.3324], ["S", "4a", 0.2048, 0.2047, 0.0263], ["S", "4a", 0.3028, 0.4562, 0.0386], ["S", "4a", 0.3077, 0.4066, 0.2444], ["S", "4a", 0.3315, 0.2506, 0.4795], ["S", "4a", 0.3668, 0.1666, 0.3103], ["S", "4a", 0.4001, 0.3104, 0.844], ["S", "4a", 0.4066, 0.0993, 0.0324]], "relaxed_in": "r²SCAN", "starting_structure": "a measured one from the Crystallography Open Database", "slab": {"atoms": 102, "thickness_A": 19.0, "surface_cell": {"a": 9.61, "b": 14.43, "gamma": 99.9}}}, "ground_state": {"method": "r²SCAN", "program": "dft", "energy_above_hull_meV_per_atom": 0, "magnetic_order": "none"}, "notes_on_the_results": {"notes": ["As cut, the slab has an electric field inside, from a polar cut or from charge that passes between its sides, and it wasn't relaxed. Another termination of this face needn't have one. Such a field tilts a slab's levels, and makes its energy depend on its thickness. So its figures are unreliable, and none is given as a value.", "The cut breaks 13.9 K–S (3.16 to 3.95 Å) and 1.5 K–As (3.44 Å) bonds per nm², besides 2.9 K–S (4.00 to 4.04 Å) contacts, for the two new faces together.", "The remaining notes are on the crystal's structure and ground state.", "Its volume ends 5% larger than in the measured structure from which it began, which is beyond the usual error."], "on_the_method": {"known_error": "None applies, since it gives no value."}}, "run_times": {"this_property": ["The learned potential PET-OMat, first guess at the structure, which DFT may not use (34 atoms): 16 s on 4 vCPUs (AMD EPYC).", "The learned potential PET-OMat, screening and relaxations of candidate slabs, 4 runs (at most 128 atoms): from 81 s (1 face) to 8.2 min (13 faces) on 16 vCPUs, summing to 13 min.", "r²SCAN relaxation in a fixed cell, 6 runs (4 k-points, cell with vacuum): from 67 s (68 atoms, 8 steps) to 3.1 min (102 atoms, 11 steps) on 16 vCPUs (Intel Xeon), summing to 12 min.", "r²SCAN single point, 26 runs: from 18 s (34 atoms, 24 k-points) to 11 min (102 atoms, 36 k-points, cell with vacuum) on 16 vCPUs (Intel Xeon), summing to 74 min.", "r²SCAN single point with band energies, 3 runs (102 atoms, bands at 14 k-points, cell with vacuum): from 3.8 min to 4.7 min (both of those: 6 k-points) on 16 vCPUs (Intel Xeon), summing to 13 min.", "r²SCAN single point with band energies, 2 runs (34 atoms, 12 k-points, bands at 1 k-point): 49 s each on 4 vCPUs (Intel Xeon).", "HSE06 single point with band energies (34 atoms, 12 k-points, bands at 3 k-points): 68 s on 32 vCPUs (Intel Xeon).", "HSE06 single point, 3 runs (68 atoms, cell with vacuum): from 1.7 min (2 k-points) to 5.1 min (4 k-points) on 16 vCPUs (Intel Xeon), summing to 9.5 min.", "Together these used 33 vCPU-hours.", "These runs were for 8 cuts of its faces together."]}}